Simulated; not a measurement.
{"formula": "Ca2Y2Pt3", "space_group": "R-3m", "property": "optical response and colour of a metal", "method": {"name": "r²SCAN", "program": "dft", "known_error": "In our tests on 21 metals, its reflectance near 633 nm missed the measured one by 4 percentage points in the median, but by 19 to 28 in copper, TiN and AuAl₂, and in an earlier test by 38 in VN."}, "notes": ["The spectrum is that of independent particles, without local fields or spin–orbit coupling. The free electrons' damping isn't calculated, but taken as 0.1 eV. The transitions between bands are smeared by 0.1 eV, and their lifetimes, which would smooth peaks and dips, are left out.", "A reflectance is a flat surface's at normal incidence, and the colour is that of its mirror reflection in daylight. They and ε are means over polarisations. The film is free-standing and has that mean ε, and the sunlight is AM1.5G. The sphere is far smaller than the wavelength, and a value for a range is a mean over photon energy. The dip is the lowest clear local minimum from 390 to 750 nm, and its place is only rough.", "The lowest plasmon is taken as the first energy at which ε₁ rises through zero with an ε₂ under 2, or under 5 if that zero is sharp. The strongest peak of energy loss can lie far higher. Over 8 eV ε₁ often grazes zero, so the plasmon can be many eV wide, and another zero could have counted. Its energy hasn't been tested against measurement."], "values": {"unscreened_plasma_energy_of_free_electrons_eV": 3.65, "least_unscreened_plasma_energy_over_polarisations_eV": 3.03, "polarisation_of_plasmon_and_onset": "across c", "lowest_plasmon_eV": 10.89, "interband_onset_eV": null, "reflectance_percent": {"450 nm": 50, "550 nm": 54, "633 nm": 48, "650 nm": 47}, "permittivity_at_633_nm": {"ε1": 0.11, "ε2": 15}, "dip_in_reflectance": {"wavelength_nm": 660, "reflectance_percent": 47}, "interband_ε2": {"0.5 eV": 42, "0.75 eV": 46, "1 eV": 38, "1.25 eV": 21, "1.5 eV": 17, "2 eV": 15, "3 eV": 4.9, "5 eV": 9.2}, "colour_CIELAB": {"L*": 78, "a*": -6, "b*": 3, "C*": 7}, "sunlight_absorbed_by_an_opaque_piece_percent": 43, "daylight_through_a_10_nm_film_percent": 31, "width_of_hyperbolic_range_eV": 0.0, "absorption_of_a_small_sphere_in_water_um2_per_um3": {"400 to 700 nm": 29, "700 to 1350 nm": 7.1}, "mean_interband_ε2_from_800_to_2500_nm": 33}, "structure": {"cell": {"a": 4.862, "c": 24.273}, "sites": [["Ca", "6c", 0, 0, 0.1268], ["Y", "6c", 0, 0, 0.3765], ["Pt", "3a", 0, 0, 0], ["Pt", "6c", 0, 0, 0.2555]], "relaxed_in": "r²SCAN", "starting_structure": "a calculated one from the Alexandria database"}, "ground_state": {"method": "r²SCAN", "program": "dft", "energy_above_hull_meV_per_atom": 50, "magnetic_order": "none"}, "notes_on_the_results": {"notes": ["The free electrons' plasma energy is 3.65 eV (3.9 across c and 3.0 along c). The plasmon is given for light polarised across c, where the crystal conducts best. That polarisation's ε₁ first rises through zero at 1.87 eV, but with an ε₂ of 12 that is too damped to count as a plasmon. The lowest zero that is sharp, or has little loss, is the plasmon at 10.89 eV.", "Up to 8 eV, the mean ε₂ of the transitions between bands has a local peak of 9.3 at 5.1 eV. For light polarised across c, the ε₂ of the transitions between bands is already over 1 at 0.3 eV, the lowest energy that is looked at, so no onset is given. A clear window, in which it stays under 1 just above the plasmon, is looked for only where the plasmon lies under 5 eV.", "At 633 nm, by axis, ε is 0.31 + 14i across c and −0.31 + 16i along c. Depending on the polarisation, it reflects 47% across c and 50% along c, a contrast of 3 points.", "Between 0.5 and 5 eV, a small sphere of it in water absorbs with its most prominent peak at 2.98 eV, where its cross-section for each volume is 56 μm² per μm³ and ε is −1.9 + 5.0i for the polarisation that absorbs most. The sphere's plasmon needs ε₁ near −3.5 and a small ε₂.", "From 5.23 eV to 5.56 eV, ε₁ is negative for one polarisation and positive for another, and that is the widest of several such stretches. But to count as hyperbolic it has to be larger in size than ε₂ in both, and no such range is 0.05 eV wide. Within that stretch it comes nearest at 5.40 eV, where ε is −0.55 + 8.0i across c and 1.4 + 8.9i along c."]}, "run_times": {"this_property": ["r²SCAN single point with independent-particle optics (7 atoms, 392 k-points, 131 bands, k·p interpolation between the k-points): 70 s on 4 vCPUs (AMD EPYC)."]}}